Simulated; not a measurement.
{"property": "capture of carriers at a defect's level", "host": "bixbyite Y₂O₃", "formula": "Y2O3", "space_group": "Ia-3", "defect": "an interstitial O", "symbol": "O_i", "level": "(+1/0)", "series": ["Capture at the levels of O_i in bixbyite Y₂O₃", "Capture at the (+1/0) level of O_i in bixbyite Y₂O₃, alone and with a neighbouring defect", "Capture at the (+1/0) level of interstitials in bixbyite Y₂O₃", "Capture at the (+1/0) level of interstitial O, in several hosts"], "method": "Every value is calculated by DFT, and not measured, in our plane-wave PAW DFT code. Each is under its method's name: the screened hybrid HSE06; DD-r²SCAN, which is r²SCAN with a share of 1/ε∞ = 0.267 of unscreened exact exchange; the middle-range hybrid HISS; or plain r²SCAN, whose gap is too narrow. The cell has 160 sites, on r²SCAN's lattice, with one mean-value k-point and smooth cutoffs centred on 510 eV (HSE06 and HISS) and 540 eV (DD-r²SCAN and r²SCAN). Each charge's start came from a search of many sites, shapes and spins in r²SCAN and HSE06, on an earlier build. HSE06 relaxed those starts. To find two states that a downhill path joins, one charge's structure is then given the other charge and relaxed. Each method relaxed both states at those spins, and followed each along the line through the minima, with closed shells kept unpolarised. Lower electronic states were searched for at both minima's structures, and not at the other points. The points take a looser SCF tolerance than the default, which moved a test's energy by under 0.2 meV. Where the carrier leaves its orbital on the defect, the difference of the two curves is extended as a straight line. Levels have Kumagai and Oba's correction (Phys. Rev. B 89, 195205), and count from that method's own band edges. The ions beyond the cell are added, as a second vibration that a point charge displaces, to the relaxation energies, Huang–Rhys factors, light, barriers and cross-sections. Cross-sections follow Alkauskas, Yan and Van de Walle (Phys. Rev. B 90, 075202), on each method's anharmonic curves. All take HSE06's electron–phonon coupling with the bands within 26 meV of the edge, uncorrected for the cell's charge, and a point charge's Sommerfeld factor at HSE06's harmonic mean mass. That analysis is by our own code. There is no spin–orbit coupling, dispersion term, vibrational entropy or narrowing of the gap by vibrations.", "lab_check": {"result": "This kind missed most of the marks that were set before it was compared with measurements. Only its levels passed. The figures are HSE06's, mostly for Si, Ge and GaN, and no gate oxide or silicon nitride was checked.", "levels": "Passed in HSE06 and DD-r²SCAN, and missed in the other two. 55 of 57 were found, and missed by 0.13 eV on average (10% of the gap), and by up to 0.67. DD-r²SCAN's missed by 0.13, HISS's by 0.18 and r²SCAN's by 0.28. Differences within a host missed by 0.14 eV, which is 90% of their mean size, though those over 0.2 eV had the right sign in 93% of pairs. The only three in oxides (Ga₂O₃ and ZnO) were all about 0.4 eV too shallow (34 to 71% of their depth). HSE06's gaps of GaN and AlN are 8% too narrow, and the other hybrids' 5 to 16% too wide. Oxides' gaps may be further off.", "relaxation_energies": "Missed. 20 were too large by 0.17 eV on average (53% of the measured mean), as an offset and not a factor, and the other hybrids' were larger still. In GaN about 0.07 eV of that comes from how the measured ones are defined. Changes within a host were good to 28%, and those over 0.1 eV had the right sign in 96% of pairs. Ten phonon energies were 37% too low, largely as they leave out the ions beyond the cell.", "light": "Missed. All 16 energies were too low, by 0.45 eV on average (17%; DD-r²SCAN's missed by 12% and HISS's by 11%) and by up to 1.3 in ZnO, though changes over 0.2 eV within a host all had the right sign. Ten widths in GaN were within 11% on average, but their order was unreliable.", "cross_sections": "Missed badly. 30 of 44 got a value. The 16 that release under three times their relaxation energy were off by a median factor of 10, and by up to 10⁵. The other 14 were off by a median factor of about 6,000, and by up to 10¹⁰ or more, nearly all too low, as were all 7 at attractive centres.", "barriers": "Missed. The cross-sections' own had a value for only 11, which missed by 0.02 eV on average, or as much as their size. Of the 16 classical barriers on the curves, 8 were under 0.1 eV, and the rest were 0.12 to 2.3 eV. So a high barrier or a small cross-section here doesn't show that the real capture is slow."}, "known_error": "A random sample, of 69 levels of 25 defects, was repeated in HSE06 in a cell about twice as large, at one k-point. In gaps over 2 eV the levels moved by 0.3% of the gap on average, the relaxation energies by 1.5% of their mean and the barriers by 5% of theirs. In narrower gaps those were 1.3%, 7% and 27%, the last mostly in a few cases. Cross-sections typically moved under twofold, but at worst by over 10⁵ (in Ge). By the later, fuller set of those repeats, about one in nine distances between the minima, and one in seven Huang–Rhys factors, moved by 10% or more. Searching 26 crossings in all coordinates changed their barriers by about 20% of their mean, and lowered 5 by over 0.1 eV. In a small cell, VASP's HSE06 repeated 172 sums of the two relaxation energies to 0.3% of their mean in the wider gaps, and to 0.5% in the narrower. In one more it ended in another electronic state, and was 55% higher. A barrier that rests on an extended curve is rough. Searching 61 defects again, with three times the random moves, found a lower state at 7 of their 183 stable charges (4%).", "definitions": "Q is the mass-weighted distance along the straight line from the higher charge's minimum (x = 0) to the lower's (x = 1). A charge's relaxation energy is its energy at the other's structure above its own minimum. Its phonon energy is from the cell's curvature along Q about that minimum, and its Huang–Rhys factor counts the phonons in its relaxation. A barrier on the curves is the least classical energy at which the two states meet, with the carrier at its band's edge. Tunnelling or a crossing off the line can make a real activation energy far lower, and a repulsive centre's field adds to it. Marcus's is (released − λ)²/4λ, for the mean relaxation energy λ, where the two are within twofold. A capture is inverted if it releases more than the final charge's relaxation energy. Light's energies are vertical ones, between the level and that band's edge. They're given where they lie in the gap and both charges keep the carrier on the defect, and don't show that it glows. A width is at half height, for a Gaussian. It takes one vibration along the line for all those in the cell, and so is narrower than they would give wherever soft and stiff ones both take part. A cross-section is for direct capture by many phonons alone, into one final structure, and is the coefficient over √(3kT/m), with the density-of-states mass. It leaves out capture through excited or hydrogen-like states, other vibrations, Auger capture and light, so a real one can be far larger. The carrier is taken to be in its band, though many oxides trap holes by themselves. A host's atom between the sites, with an empty site beside it, has sometimes just swung aside by about 1 Å, with its bonds whole. A small v is a vacancy.", "notes_with_values_in_HSE06_unless_they_name_another_method": ["In this host HSE06 traps a hole with no defect, about 0.13 eV from its band's edge. So a defect binds one only by as much as its level is deeper than that."], "band_gap_eV": {"HSE06": 5.66, "DD-r²SCAN": 6.82, "HISS": 6.42, "r²SCAN": 4.67}, "level_above_valence_band_eV": {"HSE06": 0.8, "DD-r²SCAN": 1.43, "HISS": 1.26, "r²SCAN": 0.09}, "distance_between_the_minima_u½Å": {"HSE06": 3.84, "DD-r²SCAN": 4.13, "HISS": 3.9, "r²SCAN": 4.01}, "longest_move_of_an_atom_Å": {"HSE06": 0.47, "DD-r²SCAN": 0.53, "HISS": 0.48, "r²SCAN": 0.55}, "part_of_each_relaxation_energy_from_ions_beyond_the_cell_eV": 0.29, "states": [{"charge": 1, "net_spin_μB": 1, "structure_in_HSE06": "One O lies 0.93 Å from a 4-fold site of O, with 1 O at 1.31 Å and 3 Y at 2.30 to 2.97 Å. Of the host's other atoms, these have drawn apart: Y–O from 2.27 to 3.14 Å.", "relaxation_is_a_rough_one_from_an_extended_curve_in": "HSE06, DD-r²SCAN, HISS and r²SCAN", "relaxation_energy_eV": {"HSE06": 1.3, "DD-r²SCAN": 1.53, "HISS": 1.67, "r²SCAN": 0.85}, "phonon_energy_meV": {"HSE06": 26, "DD-r²SCAN": 26, "HISS": 28, "r²SCAN": 19}, "Huang_Rhys_factor": {"HSE06": 42.0, "DD-r²SCAN": 51.0, "HISS": 53.0, "r²SCAN": 33.0}}, {"charge": 0, "net_spin_μB": 0, "structure_in_HSE06": "One O lies 0.98 Å from a 4-fold site of O, with 1 O at 1.44 Å and 3 Y at 2.21 to 2.42 Å. Of the host's other atoms, these have drawn apart: Y–O from 2.28 to 2.98 Å.", "relaxation_energy_eV": {"HSE06": 1.61, "DD-r²SCAN": 1.7, "HISS": 1.73, "r²SCAN": 1.28}, "phonon_energy_meV": {"HSE06": 32, "DD-r²SCAN": 32, "HISS": 33, "r²SCAN": 28}, "Huang_Rhys_factor": {"HSE06": 45.0, "DD-r²SCAN": 49.0, "HISS": 48.0, "r²SCAN": 38.0}}], "electron_capture": {"reaction": "O_i(+1) + e⁻ → O_i(0)", "centre": "attractive", "energy_released_eV": {"HSE06": 4.86, "DD-r²SCAN": 5.39, "HISS": 5.16, "r²SCAN": 4.59}, "barrier_rests_on_an_extended_curve_in": "r²SCAN", "barrier_on_the_curves_eV": {"HSE06": "over 2.5", "DD-r²SCAN": "over 2.5", "HISS": "over 2.5", "r²SCAN": "over 2.5"}, "Marcus's_barrier_eV": {"HSE06": 1.99, "DD-r²SCAN": 2.21, "HISS": 1.76, "r²SCAN": "over 2.5"}, "emitted_light_eV": {"HSE06": 3.25, "DD-r²SCAN": 3.69, "HISS": 3.43, "r²SCAN": 3.31}, "its_width_at_0_K_eV": {"HSE06": 0.53, "DD-r²SCAN": 0.53, "HISS": 0.55, "r²SCAN": 0.47}, "doubts_on_the_cross_section": "In HSE06 the capture releases over three times its relaxation energy, where one vibration gives far too little, and other routes usually take over. An attractive centre often captures much faster through its hydrogen-like states.", "direct_multiphonon_cross_section_at_300_K_cm²": {"HSE06": "under 1e-24", "DD-r²SCAN": "under 1e-24", "HISS": "under 1e-24", "r²SCAN": "under 1e-24"}, "in_HSE06": {"coupling_eV_per_u½Å": 0.018, "coupling_taken_at": "O_i(+1)", "Sommerfeld_factor_at_300_K": 9.2}}, "hole_capture": {"reaction": "O_i(0) + h⁺ → O_i(+1)", "centre": "neutral", "energy_released_eV": {"HSE06": 0.8, "DD-r²SCAN": 1.43, "HISS": 1.26, "r²SCAN": 0.09}, "barrier_rests_on_an_extended_curve_in": "HSE06, DD-r²SCAN, HISS and r²SCAN", "barrier_on_the_curves_eV": {"HSE06": 0.07, "DD-r²SCAN": 0.0, "HISS": 0.03}, "Marcus's_barrier_eV": {"HSE06": 0.07, "DD-r²SCAN": 0.01, "HISS": 0.03, "r²SCAN": 0.22}, "absorbed_light_that_frees_the_carrier_eV": {"HSE06": 2.41, "DD-r²SCAN": 3.13, "HISS": 2.99, "r²SCAN": 1.36}, "doubts_on_the_cross_section": "A value over 1.5e-14 cm² passes what s-wave scattering allows at 300 K, so it only shows that the capture is very fast.", "direct_multiphonon_cross_section_at_300_K_cm²": {"HSE06": 1.3e-15, "DD-r²SCAN": 1.5e-14, "HISS": 4e-15, "r²SCAN": 6.7e-18}, "its_range_among_the_hybrids_in_decades": 1.1, "in_HSE06": {"coupling_eV_per_u½Å": 0.014, "coupling_taken_at": "O_i(+1)", "Sommerfeld_factor_at_300_K": 1.0, "coefficient_at_300_K_cm³_per_s": 9.1e-09, "cross_section_cm²": {"150 K": 8.6e-16, "450 K": 1.6e-15}, "its_activation_energy_near_300_K_eV": 0.02}}, "agreement_between_methods": {"the_level_lies": {"in the gap's lower half": "HSE06, DD-r²SCAN, HISS and r²SCAN"}, "the_lower_barrier_on_the_curves_is": {"the hole's": "HSE06, DD-r²SCAN, HISS and r²SCAN"}, "the_electron's_capture_is": {"inverted": "HSE06, DD-r²SCAN, HISS and r²SCAN"}, "the_hole's_capture_is": {"not inverted": "HSE06, DD-r²SCAN, HISS and r²SCAN"}, "range_of_λ_among_the_hybrids_as_percent_of_its_mean": 16}, "atoms_in_HSE06": {"orbital_that_takes_the_carrier": "By Löwdin's projections at x = 0.5 and one k-point, which can make like atoms differ, it has 42% on O1 (mostly p), 32% on O2 (mostly p) and 8% on O4 (mostly p), and 2% on the half of the atoms that is furthest from the defect.", "bonds_and_near_distances_that_change_most_Å_from_+1_to_0": ["Y3–O1 2.974 → 2.395", "Y4–O1 3.291 → 2.981", "Y1–O2 3.140 → 3.419", "Y3–O2 2.605 → 2.417", "O1–O2 1.308 → 1.444", "Y4–O2 2.332 → 2.222"], "columns": "atom | place at x = 0, in Å from the defect's middle | move to x = 1, in Å | moments at x = 0 and 1, in μB | Bader charges likewise", "nearest_atoms": ["O1 | 0.00 0.00 0.00 | 0.07 0.45 -0.11 | 0.50 0.00 | -0.40 -0.82", "O2 | -0.77 1.05 -0.10 | -0.26 0.31 -0.24 | 0.38 0.00 | -0.49 -0.74", "Y1 | 1.61 -0.03 1.64 | -0.10 0.05 -0.12 | 0.00 0.00 | 2.22 2.23", "Y2 | -1.40 -0.38 -1.80 | 0.04 0.05 0.07 | 0.01 0.00 | 2.21 2.23", "O3 | -2.35 -1.42 -0.04 | 0.01 -0.02 0.02 | 0.02 0.00 | -1.47 -1.48", "O4 | 2.54 1.31 -0.01 | 0.12 0.04 -0.03 | 0.03 0.00 | -1.48 -1.49", "O5 | 0.23 -1.55 2.49 | 0.00 0.01 -0.01 | 0.02 0.00 | -1.47 -1.49", "Y3 | 1.07 2.45 -1.31 | -0.09 -0.11 0.06 | 0.01 0.00 | 2.23 2.25", "Y4 | -1.30 2.57 1.58 | -0.01 -0.05 -0.05 | 0.01 0.00 | 2.23 2.24"]}, "curves_in_HSE06": {"columns": "x | Q in u½Å | the cell's energy in eV above its own minimum, of O_i(+1) | of O_i(0). Brackets mark a point that the curve leaves out, as one charge's electrons are changing their state there or before it, and a dash one that wasn't obtained.", "points": ["-1.47 | -5.64 | 2.573 | 6.338", "-1.06 | -4.07 | 1.386 | 4.690", "-0.69 | -2.65 | 0.598 | 3.328", "-0.34 | -1.32 | 0.148 | 2.220", "0.00 | 0.00 | 0.000 | 1.314", "0.25 | 0.96 | 0.075 | 0.784", "0.50 | 1.92 | 0.288 | 0.374", "0.75 | 2.88 | 0.594 | 0.101", "1.00 | 3.84 | (0.844) | 0.000", "1.30 | 5.00 | (1.056) | 0.183", "1.53 | 5.89 | – | 0.642", "1.75 | 6.74 | – | 1.449", "1.96 | 7.53 | – | 2.658"]}, "host_crystal": {"primitive_cell_Å": ["5.3045 5.3045 5.3045", "5.3045 -5.3045 -5.3045", "-5.3045 5.3045 -5.3045"], "supercell_matrix": [[-1, 1, 0], [0, -1, 1], [1, 2, 1]], "nearest_image_Å": 15, "means_over_directions_in_r²SCAN": {"optical_permittivity": 3.75, "static_permittivity": 12.8, "mean_longitudinal_optical_phonon_meV": 74}, "masses_of_one_band_and_valley_in_HSE06": {"electron": {"density_of_states": 0.52, "harmonic_mean": 0.52}, "hole": {"density_of_states": 2.9, "harmonic_mean": 2.5}}}, "run_times": ["HSE06 relaxation and search for lower electronic states in our DFT code, 3 runs (161 atoms): 31 to 34 s each on one H100.", "HSE06 in our DFT code: both charges' relaxations, the points of both curves, and the searches for lower electronic states (161 atoms): 214 s on one H100.", "HSE06 relaxation of the perfect supercell, and band edges in the primitive cell, in our DFT code (160 atoms): 20 s on one H200.", "HSE06 electron–phonon couplings with the band edges in our DFT code (161 atoms): 214 s on one H100.", "DD-r²SCAN in our DFT code: both charges' relaxations, the points of both curves, and the searches for lower electronic states (161 atoms): 366 s on one H100.", "DD-r²SCAN relaxation of the perfect supercell, and band edges in the primitive cell, in our DFT code (160 atoms): 20 s on one H200.", "HISS in our DFT code: both charges' relaxations, the points of both curves, and the searches for lower electronic states (161 atoms): 269 s on one H100.", "HISS relaxation of the perfect supercell, and band edges in the primitive cell, in our DFT code (160 atoms): 37 s on one H200.", "r²SCAN in our DFT code: both charges' relaxations, the points of both curves, and the searches for lower electronic states (161 atoms): 1,583 s on 32 vCPUs (AMD EPYC 9755).", "r²SCAN relaxation of the perfect supercell, and band edges in the primitive cell, in our DFT code (160 atoms): 18 s on 32 vCPUs (AMD EPYC)."]}